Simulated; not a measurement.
{"formula": "P2Te2O9", "space_group": "Cc", "property": "point defect", "of": {"defect": "C on O's site", "site": ["O", "4a", 0.0736, 0.0934, 0.1651]}, "method": {"name": "HSE06 supercell at one k-point, with the atoms held where r²SCAN left them after a search in PBEsol, and corrected for its size", "program": "VASP 6.6.1, with our DFT code for the band gap and the permittivities, and pydefect 0.10.1 for the correction", "known_error": "Only two deep acceptors' levels were checked, which were 0.06 and 0.13 eV deeper than measured."}, "notes": ["The remaining notes are on the crystal's structure and ground state.", "The gap in r²SCAN is typically 20 to 30% too narrow, by our tests.", "With spin–orbit coupling a gap in r²SCAN is usually too narrow, so it needn't be nearer the real one than the gap without."], "caution": "Some of these results are doubtful; see the notes after them.", "values": {"host_band_gap_eV": 5.07, "stable_charges": [4, 3, 2, -1, -2], "further_charges_may_be_stable": true, "transition_levels": [{"charges": "+4/+3", "above_valence_band_eV": 1.49, "below_conduction_band_eV": 3.58}, {"charges": "+3/+2", "above_valence_band_eV": 1.68, "below_conduction_band_eV": 3.39}, {"charges": "+2/-1", "above_valence_band_eV": 2.69, "below_conduction_band_eV": 2.38}, {"charges": "-1/-2", "above_valence_band_eV": 2.72, "below_conduction_band_eV": 2.35}]}, "structure": {"cell": {"a": 5.373, "b": 13.675, "c": 9.606, "beta": 103.4}, "sites": [["P", "4a", 0, 0.0971, 0], ["P", "4a", 0.0588, 0.1832, 0.5913], ["Te", "4a", 0.0252, 0.4697, 0.0574], ["Te", "4a", 0.256, 0.2104, 0.2947], ["O", "4a", 0.0051, 0.2039, 0.9519], ["O", "4a", 0.0103, 0.1909, 0.4268], ["O", "4a", 0.0411, 0.2831, 0.6618], ["O", "4a", 0.0736, 0.0934, 0.1651], ["O", "4a", 0.1932, 0.0352, 0.9415], ["O", "4a", 0.2297, 0.4455, 0.4416], ["O", "4a", 0.3296, 0.1407, 0.6469], ["O", "4a", 0.3566, 0.3842, 0.1314], ["O", "4a", 0.4754, 0.1082, 0.3872]], "relaxed_in": "r²SCAN", "starting_structure": "a measured one from the Crystallography Open Database"}, "ground_state": {"method": "r²SCAN", "program": "our DFT code", "energy_above_hull_meV_per_atom": 0, "magnetic_order": "none"}, "notes_on_the_results": {"notes": ["Charges from +4 to −2 were calculated, in a supercell of 78 atoms whose images lie 10.6 Å apart. There, at one mean-value k-point, away from Γ, VASP relaxed 27 defect structures with PBEsol, and then, with r²SCAN, the best at each charge that the defect held. A relaxation stops, often at its first step in the second functional, once it is predicted to gain under 4 meV more in the first or 8 meV in the second, and that gain is counted. One that runs out of steps may have up to 50 meV left. The size correction (after Kumagai and Oba) uses a static permittivity of 12.9 to 19.0 by axis. Of three sites it is on the one that is lowest at a charge of −2, by 0.03 and 0.29 eV in PBEsol. Its other charges were started only there, and on another site its levels may differ. Of the nine sites that O has, only three were calculated.", "VASP then ran HSE06 on eight of the defect's structures and on the perfect cell, with the atoms held. Those are the states that were stable in r²SCAN or might become so, and the hybrid hasn't tested any other charge. The valence-band top is the perfect cell's highest level, moved by r²SCAN's step from its k-point to the true top, and the gap of 5.1 eV is HSE06's by our DFT code. These values leave out spin–orbit coupling, which narrows the ground state's gap by 0.14 eV.", "As the Fermi level rises through the gap, the defect's charge goes from +4 to +3, then +2, then −1, then −2. (+4/+3) lies 1.49 eV above the valence-band top and 3.58 eV below the conduction-band bottom. (+3/+2) lies 1.68 eV above the valence-band top and 3.39 eV below the conduction-band bottom. (+2/−1) lies 2.69 eV above the valence-band top and 2.38 eV below the conduction-band bottom. It takes more than one electron at once (negative U), and there the charge +1 lies 0.42 eV higher and 0 lies 0.14 eV higher. (−1/−2) lies 2.72 eV above the valence-band top and 2.35 eV below the conduction-band bottom.", "Counting from the valence-band top, the study from r²SCAN's energies, in the same gap, has (+4/+3) at 1.42 eV; (+3/+2) at 1.70 eV; (+2/0) at 2.51 eV; (0/−1) at 2.53 eV; (−1/−2) at 2.71 eV.", "At a charge of −2, it has 1 P at 1.69 Å and 2 Te at 1.99 to 2.26 Å, where O had 1 P at 1.54 Å and 1 Te at 2.12 Å, and lies 0.6 Å off the site. At a charge of −1, with one unpaired electron and 70% of the atoms' spin on one C, it has 1 P at 1.70 Å and 1 Te at 2.02 Å, where O had 1 P at 1.54 Å and 1 Te at 2.12 Å, and lies 0.3 Å off the site. At a charge of +2, it has 1 O at 1.22 Å and 1 Te at 2.26 Å, where O had 1 P at 1.54 Å and 1 Te at 2.12 Å (of which 1 P is now 1.82 Å away), and lies 1.0 Å off the site, and one O atom has moved 1.3 Å towards the defect's site. At a charge of +3, with one unpaired electron and 77% of the atoms' spin on two O, one C and one Te, it has 1 O at 1.19 Å, where O had 1 P at 1.54 Å and 1 Te at 2.12 Å (of which 1 P is now 1.86 Å away and 1 Te is now 2.52 Å away), and lies 1.2 Å off the site, and one P atom has moved 1.1 Å away from the defect's site. At a charge of +4, it has 1 O at 1.13 Å, where O had 1 P at 1.54 Å and 1 Te at 2.12 Å (of which 1 P is now 1.98 Å away and 1 Te is now 3.11 Å away), and lies 1.7 Å off the site, and 2 O atoms have moved 1.0 to 1.3 Å towards the defect's site.", "At a charge of +3, HSE06 leaves a force of 1.4 eV/Å, net of any in the perfect cell, on an atom, so that state might gain up to some tenths of an eV by relaxing.", "No charge more positive than +4 was calculated, though it may reach one, so a level may be missing. Only the nearest neighbours are listed, so longer bonds may be left out.", "The charge +3 is stable by only 0.09 eV, which is within this method's error, so it may not be stable at all. HSE06 often makes so wide a gap too narrow, by a few tenths of an eV or, in the widest, by over 2 eV, so levels may lie further from one edge or both than is given, and one just inside the true gap may be missed."]}, "run_times": {"this_property": ["Our DFT code, r²SCAN single point (26 atoms, 30 k-points): 17 s on 4 vCPUs (AMD EPYC).", "Our DFT code, HSE06 single point with band energies (26 atoms, 20 k-points, bands at 2 k-points): 90 s on 16 vCPUs (AMD EPYC).", "Our DFT code, r²SCAN single point with band energies (26 atoms, 75 k-points, bands at 4 k-points): 15 s on 16 vCPUs (AMD EPYC).", "Our DFT code, r²SCAN DFPT Γ-point phonons, permittivity and Born charges with their ground state (26 atoms, 30 k-points, further k-points of its own for the field's response): 74 s on 16 vCPUs (AMD EPYC).", "pydefect, finite-size charge corrections, 43 runs: 2 to 4 s each on 4 vCPUs, summing to 1.7 min.", "Its runs, timed or not, include those on the perfect crystal, and the semilocal search for the defect's structures."]}}